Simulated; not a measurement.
{"formula": "Hf5Ga2Sb", "space_group": "I4/mcm", "property": "relaxed structure and formation energy", "method": {"name": "r²SCAN", "program": "dft", "known_error": "On alloys and other crystals with few anions or none in our tests, it missed measured formation enthalpies by 0.05 eV per atom and volumes by 1.5% on average. Its competing phases and elements may have used any of our builds. Put on one zero, their energies agreed within 0.13 meV per atom in nine of ten, but about one magnetic run in fifty ended in another state."}, "notes": ["A learned potential took the relaxation's first steps, and DFT finished it. No distortion of lower symmetry was looked for, except any that an order of spins or orbitals brings, so the crystal may be unstable against one.", "The values with spin–orbit coupling rest on a further run, with no atom moved. All the others leave it out.", "The hull is built from a list of measured and predicted phases of these elements, in the same method. Most of those were relaxed by a learned potential and then loosely by DFT, which in a few left the potential's cell as it was.", "In our tests the cohesive energies of 22 transition metals missed by 0.4 eV per atom on average, and a compound carries its elements' errors in proportion.", "The states at the Fermi level are averaged over about 0.1 eV.", "A label such as Hf1 counts that element's sites, in the structure's order.", "The formation energy is relative to hcp Hf, α-Ga and rhombohedral Sb.", "Our list of phases has no other structure of this formula, so none was compared."], "values": {"formation_energy_eV_per_atom": -0.525, "energy_above_hull_meV_per_atom": 36, "cohesive_energy_eV_per_atom": 5.53, "band_gap_eV": 0.0, "states_at_fermi_level_per_eV_per_atom": 0.86, "unenhanced_sommerfeld_coefficient_mJ_per_K2_per_mol_of_atoms": 2.03, "density_g_per_cm3": 12.0, "volume_Å3_per_atom": 19.96, "magnetic_order": "none", "formation_energy_with_spin_orbit_eV_per_atom": -0.526, "band_gap_with_spin_orbit_eV": 0.0, "states_at_fermi_level_with_spin_orbit_per_eV_per_atom": 0.88, "dimensions_of_bonding": 3, "is_polar": false, "nearest_neighbours_Å": {"Hf–Ga": 2.78, "Hf–Sb": 2.97}, "neighbours": {"Hf1": "4 Ga at 2.78 Å, 2 Sb at 3.11 Å and 8 Hf at 3.28 Å", "Hf2": "3 Ga (1 at 2.79 and 2 at 2.82 Å), 2 Sb at 2.97 Å and 6 Hf at 3.12 to 3.37 Å", "Ga": "8 Hf (2 at 2.78, 2 at 2.79 and 4 at 2.82 Å) and 1 Ga at 2.78 Å", "Sb": "10 Hf (8 at 2.97 and 2 at 3.11 Å)"}, "lowest_mixture_of_other_formulas": [{"formula": "Hf5Ga3", "space_group": "P6_3/mcm", "share_of_atoms": 0.5, "formation_energy_eV_per_atom": -0.513, "structure_is_from": "the Materials Project"}, {"formula": "Hf5GaSb2", "space_group": "I4/mcm", "share_of_atoms": 0.5, "formation_energy_eV_per_atom": -0.61, "structure_is_from": "our own calculations"}], "energy_above_that_mixture_meV_per_atom": 36}, "structure": {"cell": {"a": 7.16, "c": 12.46}, "sites": [["Hf", "4c", 0, 0, 0], ["Hf", "16l", 0.1576, 0.6576, 0.1497], ["Ga", "8h", 0.3626, 0.8626, 0], ["Sb", "4a", 0, 0, 0.25]], "relaxed_in": "r²SCAN", "before_relaxation": {"source": "a calculated one from the Alexandria database", "space_group": "I4/mcm", "cell": {"a": 7.205, "c": 12.474}, "sites": [["Hf", "4c", 0, 0, 0], ["Hf", "16l", 0.1567, 0.6567, 0.1506], ["Ga", "8h", 0.3616, 0.8616, 0], ["Sb", "4a", 0, 0, 0.25]]}}, "notes_on_the_results": {"notes": ["The relaxed crystal is itself among the listed phases, one from Alexandria.", "No lower state came from starting with parallel or opposed spins."]}, "run_times": {"relaxation_and_ground_state": ["The learned potential PET-MAD, first guess at the structure, which DFT may not use (16 atoms): 10 s on 4 vCPUs (Intel Xeon).", "r²SCAN single point, 8 runs (16 atoms): from 26 s (5×5×5 k-mesh, light settings) to 69 s (288 k-points) on 4 vCPUs (Intel Xeon), summing to 6.5 min.", "r²SCAN single point, 10 runs (spin-polarised, light settings): from 15 s to 69 s (both of those: 16 atoms, 5×5×5 k-mesh) on 16 vCPUs (Intel Xeon), summing to 6.9 min.", "r²SCAN relaxation (16 atoms, 147 k-points, 5 steps): 18 s on 16 vCPUs (Intel Xeon).", "r²SCAN single point with band energies (16 atoms, 144 k-points, bands at 94 k-points): 26 s on 16 vCPUs (Intel Xeon).", "r²SCAN single point with density of states (16 atoms, 75 k-points, 600-point k-mesh for the density of states): 18 s on 16 vCPUs (Intel Xeon).", "r²SCAN+SOC single point with density of states (16 atoms, 75 k-points, 600-point k-mesh for the density of states): 71 s on 16 vCPUs (Intel Xeon).", "Together these used 2.9 vCPU-hours."]}}